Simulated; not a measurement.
{"series": "surface segregation, as the face changes (dopant: N; its sublattice: anion sites; crystal: GaAs; cover: none)", "what_changes": "the face", "about": "These values are gathered from the members' own records, and the series may have further members that aren't given here. A pair of members is compared in the methods that have both. The methods disagree on it if two put it in opposite orders, each by more than any stated margin, and it's otherwise too close to tell if one is within that margin. Signs are counted likewise. A percentage is null where the mean size is within the margin. Agreement between methods doesn't show that they're right.", "quantities": [{"quantity": "the segregation energy from a deep layer to the lowest site in the outermost layer of the atoms that it replaces, with any cover left in place, in eV", "methods_and_checks": ["Plane-wave PAW DFT on slabs in the DFT code, with no zero-point terms. The structures were relaxed with r²SCAN+rVV10, and any other method is a single point on those. This sort of step missed our check against measurements. Against 6 measured segregation enthalpies on Si(001) and Ge(001), r²SCAN+rVV10 was off by 0.29 eV on average (53% of their mean size), and too low in 4. On the same structures the error was 0.30 eV (53%) in HSE06-D3(BJ), 0.26 eV (47%) in rev-vdW-DF2, 0.28 eV (51%) in RPBE. Of 9 differences over 0.3 eV between those cases, r²SCAN+rVV10 had the right sign in 8, and was off by 0.39 eV (72%) on average. The references are all one laboratory's, from growth that may not have reached equilibrium, and no compound was checked. RPBE has no dispersion term, so can put a state that dispersion binds, as it does a large adsorbed molecule, far too high. The methods' agreement is therefore also counted without it. "], "members": [{"member": "(001)-c(4×4)β", "r²SCAN+rVV10": 0.98, "HSE06-D3(BJ)": 0.89, "rev-vdW-DF2": 0.97, "RPBE": 0.94, "ωB97M-V": 0.99}, {"member": "(001)-β2(2×4)", "r²SCAN+rVV10": 0.11, "HSE06-D3(BJ)": -0.02, "rev-vdW-DF2": 0.24, "RPBE": 0.26, "ωB97M-V": 0.08}, {"member": "(110)", "r²SCAN+rVV10": -0.29, "HSE06-D3(BJ)": -0.41, "rev-vdW-DF2": -0.11, "RPBE": -0.14, "ωB97M-V": -0.29}, {"member": "(111)A-2×2", "r²SCAN+rVV10": -0.33, "HSE06-D3(BJ)": -0.4, "rev-vdW-DF2": -0.05, "RPBE": -0.16, "ωB97M-V": -0.36}, {"member": "(111)B-2×2", "r²SCAN+rVV10": 0.54, "HSE06-D3(BJ)": 0.37, "rev-vdW-DF2": 0.72, "RPBE": 0.77, "ωB97M-V": 0.5}], "agreement": {"margin": 0.03, "all methods but RPBE": {"on_each_member's_sign": {"agree": 4, "disagree": 0, "too_close_to_tell": 1}, "on_each_pair's_order": {"agree": 9, "disagree": 1}}, "all methods": {"on_each_member's_sign": {"agree": 4, "disagree": 0, "too_close_to_tell": 1}, "on_each_pair's_order": {"agree": 9, "disagree": 1}}, "HSE06-D3(BJ) against r²SCAN+rVV10": {"on_each_member's_sign": {"agree": 4, "disagree": 0, "too_close_to_tell": 1}, "on_each_pair's_order": {"agree": 9, "disagree": 0, "too_close_to_tell": 1}, "mean_difference": -0.116, "mean_absolute_difference_as_percent_of_the_mean_size": 25.8, "mean_absolute_difference_in_changes_between_members_as_percent_of_their_mean_size": 7.0}, "rev-vdW-DF2 against r²SCAN+rVV10": {"on_each_member's_sign": {"agree": 5, "disagree": 0}, "on_each_pair's_order": {"agree": 9, "disagree": 1}, "mean_difference": 0.152, "mean_absolute_difference_as_percent_of_the_mean_size": 34.7, "mean_absolute_difference_in_changes_between_members_as_percent_of_their_mean_size": 18.3}, "ωB97M-V against r²SCAN+rVV10": {"on_each_member's_sign": {"agree": 5, "disagree": 0}, "on_each_pair's_order": {"agree": 10, "disagree": 0}, "mean_difference": -0.018, "mean_absolute_difference_as_percent_of_the_mean_size": 4.9, "mean_absolute_difference_in_changes_between_members_as_percent_of_their_mean_size": 3.8}, "RPBE against r²SCAN+rVV10": {"on_each_member's_sign": {"agree": 5, "disagree": 0}, "on_each_pair's_order": {"agree": 9, "disagree": 0, "too_close_to_tell": 1}, "mean_difference": 0.132, "mean_absolute_difference_as_percent_of_the_mean_size": 32.9, "mean_absolute_difference_in_changes_between_members_as_percent_of_their_mean_size": 16.2}}}, {"quantity": "the segregation energy from a deep layer to the lowest site in the second outermost layer of the atoms that it replaces, with any cover left in place, in eV", "methods_and_checks": ["Plane-wave PAW DFT on slabs in the DFT code, with no zero-point terms. The structures were relaxed with r²SCAN+rVV10, and any other method is a single point on those. This sort of step missed our check against measurements. Against 6 measured segregation enthalpies on Si(001) and Ge(001), r²SCAN+rVV10 was off by 0.29 eV on average (53% of their mean size), and too low in 4. On the same structures the error was 0.30 eV (53%) in HSE06-D3(BJ), 0.26 eV (47%) in rev-vdW-DF2, 0.28 eV (51%) in RPBE. Of 9 differences over 0.3 eV between those cases, r²SCAN+rVV10 had the right sign in 8, and was off by 0.39 eV (72%) on average. The references are all one laboratory's, from growth that may not have reached equilibrium, and no compound was checked. RPBE has no dispersion term, so can put a state that dispersion binds, as it does a large adsorbed molecule, far too high. The methods' agreement is therefore also counted without it. "], "members": [{"member": "(001)-c(4×4)β", "r²SCAN+rVV10": -0.18, "HSE06-D3(BJ)": -0.22, "rev-vdW-DF2": -0.06, "RPBE": -0.17, "ωB97M-V": -0.13}, {"member": "(001)-β2(2×4)", "r²SCAN+rVV10": -0.54, "HSE06-D3(BJ)": -0.57, "rev-vdW-DF2": -0.42, "RPBE": -0.4, "ωB97M-V": -0.6}, {"member": "(110)", "r²SCAN+rVV10": -0.34, "HSE06-D3(BJ)": -0.38, "rev-vdW-DF2": -0.27, "RPBE": -0.28, "ωB97M-V": -0.37}, {"member": "(111)A-2×2", "r²SCAN+rVV10": 0.15, "HSE06-D3(BJ)": 0.15, "rev-vdW-DF2": 0.16, "RPBE": 0.15}, {"member": "(111)B-2×2", "r²SCAN+rVV10": -0.24, "HSE06-D3(BJ)": -0.27, "rev-vdW-DF2": -0.12, "RPBE": -0.29, "ωB97M-V": -0.17}], "agreement": {"margin": 0.03, "all methods but RPBE": {"on_each_member's_sign": {"agree": 5, "disagree": 0}, "on_each_pair's_order": {"agree": 10, "disagree": 0}}, "all methods": {"on_each_member's_sign": {"agree": 5, "disagree": 0}, "on_each_pair's_order": {"agree": 9, "disagree": 0, "too_close_to_tell": 1}}, "HSE06-D3(BJ) against r²SCAN+rVV10": {"on_each_member's_sign": {"agree": 5, "disagree": 0}, "on_each_pair's_order": {"agree": 10, "disagree": 0}, "mean_difference": -0.028, "mean_absolute_difference_as_percent_of_the_mean_size": 9.7, "mean_absolute_difference_in_changes_between_members_as_percent_of_their_mean_size": 5.8}, "rev-vdW-DF2 against r²SCAN+rVV10": {"on_each_member's_sign": {"agree": 5, "disagree": 0}, "on_each_pair's_order": {"agree": 10, "disagree": 0}, "mean_difference": 0.088, "mean_absolute_difference_as_percent_of_the_mean_size": 30.3, "mean_absolute_difference_in_changes_between_members_as_percent_of_their_mean_size": 17.5}, "ωB97M-V against r²SCAN+rVV10": {"on_each_member's_sign": {"agree": 4, "disagree": 0}, "on_each_pair's_order": {"agree": 6, "disagree": 0}, "mean_difference": 0.0075, "mean_absolute_difference_as_percent_of_the_mean_size": 16.2, "mean_absolute_difference_in_changes_between_members_as_percent_of_their_mean_size": 39.8}, "RPBE against r²SCAN+rVV10": {"on_each_member's_sign": {"agree": 5, "disagree": 0}, "on_each_pair's_order": {"agree": 9, "disagree": 0, "too_close_to_tell": 1}, "mean_difference": 0.032, "mean_absolute_difference_as_percent_of_the_mean_size": 17.9, "mean_absolute_difference_in_changes_between_members_as_percent_of_their_mean_size": 28.6}}}]}